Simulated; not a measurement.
{"formula": "HgNiCl5", "space_group": "C2/c", "property": "refractive index and optical absorption", "method": {"name": "r²SCAN+U+rVV10 by independent particles, moved to HSE06's gap, without excitons, local fields, phonons or spin–orbit coupling", "program": "dft", "known_error": "We have no test on magnets, and in our tests on 54 other crystals with direct gaps over 1.2 eV, it missed the refractive index measured below the gap by 3% on average."}, "notes": ["HSE06 can hold up moments and open a false gap in a compound that is really a metal, as many with one d electron or a mixed valence are.", "The onsets share the error of HSE06's gap. In our tests on 44 magnetic insulators of 3d metals, HSE06 missed the measured gap, mostly an edge of absorption, by 0.7 eV on average, and was usually too wide.", "Coordinates of k are in the reciprocal axes of the conventional cell.", "The remaining notes are on the crystal's structure and ground state.", "In our tests on five chlorides and bromides, the gap in r²SCAN with a U was up to 1.5 eV too narrow.", "r²SCAN+U+rVV10 can choose the wrong magnetic order, or give one to a crystal that really has none."], "caution": "Some of these results are doubtful; see the notes after them.", "structure": {"cell": {"a": 9.118, "b": 7.851, "c": 9.496, "beta": 109.76}, "sites": [["Hg", "4e", 0, 0.0688, 0.25], ["Ni", "4c", 0.25, 0.25, 0], ["Cl", "4e", 0, 0.7495, 0.25], ["Cl", "8f", 0.1, 0.323, 0.1312], ["Cl", "8f", 0.2122, -0.0245, 0.0276]], "relaxed_in": "r²SCAN+U+rVV10 (U = 2.4 eV on Ni)", "starting_structure": "a calculated one from the Alexandria database"}, "values": {"refractive_index_at_long_wavelengths": 2.37, "electronic_permittivity": 5.64, "refractive_index_at_589_nm": 2.27, "refractive_index_at_589_nm_by_polarisation": {"at 45° from c": 1.93, "along b": 2.36, "at 26° from a": 2.49}, "birefringence_at_long_wavelengths": 0.336, "birefringence_at_589_nm": 0.565, "abbe_number": null, "onset_of_direct_absorption_at_1_per_μm_eV": 1.37, "onset_above_band_gap_eV": 0.08, "onset_of_direct_absorption_at_10_per_μm_eV": 1.76, "direct_absorption_at_589_nm_per_μm": 10, "efficiency_of_an_ideal_solar_cell_0.5_μm_thick_by_direct_absorption_percent": 31.1}, "ground_state": {"method": "r²SCAN+U+rVV10", "program": "dft", "energy_above_hull_meV_per_atom": 144, "magnetic_order": "antiferromagnetic"}, "notes_on_the_results": {"notes": ["Every transition is moved up by 0.92 eV, which makes the least direct gap 1.30 eV, as in HSE06. That is also its band gap.", "The transition across r²SCAN+U+rVV10's least direct gap, at the zone-boundary point k = (1, 0, 0), is forbidden or nearly so: its Kane energy 2|p|²/m is under 0.01 eV. No transition at that point up to 3.0 eV higher has a mean Kane energy of 1 eV.", "Some polarisation reaches 1 per μm at 1.32 eV, and at 1.50 eV all of them do, a spread of 0.18 eV. The first polarisation lies at 44° from c and the last at 26° from a, 88° apart.", "Up to 8 eV, the mean ε₂, smoothed by 0.1 eV, has 5 peaks, of which the lowest in energy and the most prominent are 3.5 at 1.9 eV, 4.9 at 4.1 eV, 3.2 at 4.9 eV and 4.1 at 5.7 eV.", "Light of 589 nm lies above the direct gap, so the index there is the real part of a complex one, which we haven't tested and which can change fast with the wavelength. The mean index doesn't rise from 656 nm to 486, where it is 2.46 and 2.20, so it has no Abbe number.", "Sunlight (AM1.5G) offers 35.9 mA/cm² above the band gap of 1.30 eV, of which a film 500 nm thick on a mirror, with no reflection at its front, absorbs 33.8. With only the radiative loss of a perfect absorber with that gap, a film's efficiency would be 31.1%. That is as uncertain as the absorption near the edge.", "The shift exceeds the gap that it corrects, so the strength of the absorption near the edge is uncertain. Where that absorption is strong, the index is uncertain too, even at long wavelengths. In a magnet one shift for all transitions is crude, and those within an ion's own shell, which colour many such crystals, are missing. If p, d or f levels of Hg form a band edge, spin–orbit coupling mixes them, which can brighten a weak or forbidden transition, though not one that parity forbids, and can shrink the spread between polarisations.", "The remaining notes are on the crystal's structure and ground state.", "The crystal's relaxation moved far from the starting structure."]}, "run_times": {"this_property": ["HSE06 single point with band energies (14 atoms, 30 k-points, bands at 4 k-points, spin-polarised): 87 s on 16 vCPUs (Intel Xeon).", "r²SCAN+U+rVV10 single point with independent-particle optics (14 atoms, 128 k-points, 64-point k-mesh for the optics, 143 bands, k·p interpolation between the k-points, spin-polarised): 79 s on 16 vCPUs (Intel Xeon).", "r²SCAN+U+rVV10 single point with independent-particle optics (14 atoms, 128 k-points, 1 k-point for the optics, 28 empty bands, spin-polarised): 2.2 min on 16 vCPUs (Intel Xeon).", "Together these used 79 vCPU-minutes."]}}